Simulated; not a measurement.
{"case": "Zn in place of Ga at the interface of HfN(111) on GaN(0001)", "method": "The results below are calculated by density functional theory, and not measured. Each follows the name of its functional. The learned potential PET-MAD relaxed 62 starting structures. From its lowest and displacements of the best, r²SCAN in our DFT code (PAW, 500 eV, Gaussian smearing of 0.1 eV) relaxed 13 to 0.02 eV/Å on a shifted 4×4 k-mesh, and gave the listed sites' values on 8×8. The slab has a dipole correction. Its two ends are held, at the distance that PET-MAD's relaxation or else the clean cell gave, unless r²SCAN's stress across it was over 0.3 GPa and so reset that. HSE06, also in our DFT code, ran on the whole cell at r²SCAN's structures. Its value is its difference from r²SCAN on 5×5, added to r²SCAN's. Taking that on 4×4 instead moves the energies and shifts that are given by up to 0.03 eV. For 4 of HSE06's sites our DFT code warned that a state with a gap or unpaired electrons might lie lower, which wasn't pursued. Band edges are the bulk crystal's in the same functional, placed in the cell by the potential at its atoms. For the lower density, only each region's lowest site, and any undistorted rival of a distorted one, were relaxed again by r²SCAN in a wider cell, with spin where they had it and values on 3×3. The meshes leave a change of under about 0.03 eV between the densities unresolved. A site has spin only where a moment is given. Nothing has spin–orbit coupling.", "check_against_measurements": "Too few measurements were found to check this method on compounds: r²SCAN missed 5 measured shifts of the barrier, all but one by hydrogen at an unknown density, by 0.06 eV (root mean square), against 0.14 eV for guessing no change. At contacts on Si and Ge the same method failed its checks of both segregation energies and shifts. No measurement tested a segregation or partition energy at a contact on a compound, which site is lowest, the barriers themselves, or any value in HSE06 or at the lower density.", "numerical_checks": "In 24 cases at contacts, r²SCAN single points in VASP came within 0.08 eV of our DFT code's for one segregation energy each and any shift, and a finer k-mesh moved those by up to 0.04 eV. A longer search found no lower site for that energy but for a form of Se in Si that only a dense sheet can take. A slab thinner by a fifth moved four dopants' energies at one contact by up to 0.07 eV from the semiconductor's interior and 0.13 eV from the metal's.", "limits": "This is one ordered interface at 0 K, with one dopant atom in each cell. It has no steps, dislocations, vacancies, clusters or second phases, which can dominate a real sample, and nothing tests whether so much of the dopant would dissolve.", "interface": "Calculated figures here are r²SCAN's, unless another method is named. HfN (rock salt, space group Fm-3m, with a = 4.53 Å before straining) is laid with its (111) face on GaN(0001), and its [−1 0 1] direction along the semiconductor's [1 1 −2 0]. The semiconductor has r²SCAN's own lattice, and the contact is strained to fit it, by −0.5% both along that direction and across it. That leaves it under a mean compression of 1.7 GPa, which a relaxed film lacks. That stress raises a dopant's energy inside the contact by about 0.05 eV for each 5 Å³ that it adds, and does the opposite for one that shrinks the crystal. This orientation was picked because it fits a small cell, and needn't be the one in which a real film grows. The GaN ends in a plane of 4 Ga. The next plane has 4 N, and the one over it 4 Hf. The bonds from the semiconductor to the contact, up to 1.2 times the sum of the covalent radii, are 4 Ga–N of 1.93 Å. The slab has 24 Å of the semiconductor under 16 Å of the contact. The contact's far face is held on the strained crystal's sites, and is bare. Hydrogen closes 3 of the 4 bonds of the semiconductor's far face, and lone pairs fill the rest. A thick or doped crystal would screen the semiconductor's polarisation, but this slab doesn't, so an electron's energy falls by 0.031 eV for each Å of depth. The learned potential PET-MAD searched over where the contact begins and how the two lie, and r²SCAN relaxed 3 of its lowest structures. The lowest of those was taken, with chemical potentials in the middle of their range. Short anneals with that potential then found no lower arrangement of the same atoms. The search may have missed a lower structure, and kept only abrupt ones, so any mixing or further reaction of the two crystals is left out. The structure wasn't compared with a measured one.", "definitions": "The segregation energy is that of the cell with Zn on the lowest site found at the interface, less that with it on the lowest found in one side's interior, both in place of Ga. It is negative where the dopant prefers the interface, which reaches from about 3.8 Å under the boundary to 4.0 Å over it. The boundary is the height at which GaN, below, meets HfN. The energies in sites count from that lowest site at the interface. Every cell is neutral and has one dopant, so in an interior too the dopants form a sheet. Its carriers can pass to the other side, 1 to 2 nm away, so that reference isn't a bulk crystal's at a set Fermi level. The shift is the doped cell's barrier for electrons less the clean cell's, from the electrostatic potential at the deep atoms of each side, so that it includes any band bending in the first 1 to 2 nm. The barrier for holes changes by as much the other way. A barrier lies between the Fermi level and a band edge of bulk GaN, and is negative where the Fermi level is in that band. Zn was also tried in place of Hf, with DFT only where the potential put that near the lowest. Sites that replace different atoms are compared at the chemical potentials that the crystals GaN and HfN set. It wasn't tried in place of N or as an interstitial, where it may lie lower.", "warnings": ["Inside GaN the dopant trades some charge with HfN, which lowers that reference by an amount that depends on its depth and density.", "Some of these results are doubtful; see the notes after them."], "dopant_density_in_1e14_per_cm2": 2.85, "segregation_energy_eV": {"from the interior of GaN": {"r2SCAN": -1.15, "HSE06": -1.47}}, "electron_barrier_shift_eV": {"r2SCAN": 1.03, "HSE06": 1.21}, "lowest_site_at_the_interface": {"relaxed_in": "r2SCAN", "place": "the first atomic layer of GaN", "sort": "in place of Ga", "height_over_the_boundary_A": -1.0, "neighbours": "4 N at 1.97 to 2.08 Å, 9 Ga at 3.14 to 3.18 Å and 3 Hf at 3.51 Å", "replaces_atom": 65}, "barriers_eV": {"r2SCAN": {"clean": {"for electrons": 0.44, "for holes": 1.91}, "doped": {"for electrons": 1.47, "for holes": 0.88}}, "HSE06": {"clean": {"for electrons": 0.72, "for holes": 2.48}, "doped": {"for electrons": 1.93, "for holes": 1.27}}}, "at_a_lower_density_in_r2SCAN": {"dopant_density_in_1e14_per_cm2": 0.71, "segregation_energy_eV": {"from the interior of GaN": -0.45}, "electron_barrier_shift_eV": 0.21, "neighbours_at_the_interface": "4 N at 2.01 to 2.04 Å, 9 Ga at 3.15 to 3.17 Å and 3 Hf at 3.50 to 3.51 Å"}, "sites": [{"relaxed_in": "r2SCAN", "place": "the interior of GaN", "sort": "in place of Ga", "height_over_the_boundary_A": -13.9, "neighbours": "4 N at 2.00 to 2.02 Å", "replaces_atom": 36, "counts_as_the_interface": false, "energy_eV": {"r2SCAN": 1.15, "HSE06": 1.47}, "raises_the_upper_ends_levels_against_the_lowers_by_eV": {"r2SCAN": -2.36}}, {"relaxed_in": "r2SCAN", "place": "the fifth atomic layer of GaN", "sort": "in place of Ga", "height_over_the_boundary_A": -6.1, "neighbours": "4 N at 1.98 to 2.05 Å", "replaces_atom": 62, "counts_as_the_interface": false, "energy_eV": {"r2SCAN": 0.84}, "raises_the_upper_ends_levels_against_the_lowers_by_eV": {"r2SCAN": -1.99}}, {"relaxed_in": "r2SCAN", "place": "the third atomic layer of GaN", "sort": "in place of Ga", "height_over_the_boundary_A": -3.6, "neighbours": "4 N at 1.98 to 2.08 Å", "replaces_atom": 60, "counts_as_the_interface": true, "energy_eV": {"r2SCAN": 0.56, "HSE06": 0.61}, "electron_barrier_shift_eV": {"r2SCAN": 1.8, "HSE06": 2.4}}, {"relaxed_in": "r2SCAN", "place": "the first atomic layer of GaN", "sort": "in place of Ga", "height_over_the_boundary_A": -1.0, "neighbours": "4 N at 1.97 to 2.08 Å, 9 Ga at 3.14 to 3.18 Å and 3 Hf at 3.51 Å", "replaces_atom": 65, "counts_as_the_interface": true, "energy_eV": {"r2SCAN": 0.0, "HSE06": 0.0}, "electron_barrier_shift_eV": {"r2SCAN": 1.03, "HSE06": 1.21}}, {"relaxed_in": "r2SCAN", "place": "the second atomic layer of HfN", "sort": "in place of Hf", "height_over_the_boundary_A": 1.5, "neighbours": "3 N at 1.97 Å, 3 Ga at 3.05 Å and 6 Hf at 3.23 Å", "replaces_atom": 85, "moved_off_that_site_A": 0.6, "counts_as_the_interface": true, "energy_eV": {"r2SCAN": -0.37, "HSE06": -0.35}, "electron_barrier_shift_eV": {"r2SCAN": 0.09, "HSE06": 0.17}}], "change_in_an_electrons_potential_energy": {"about": "In r²SCAN, with the dopant on that lowest site: the median over the other atoms in slices of 4 Å, against the deep atoms of GaN.", "height_over_the_boundary_A": [-25, -22, -18, -14, -10, -6, -2, 2, 6, 10, 14, 17], "eV": [-0.02, -0.01, 0.0, 0.01, 0.02, 0.04, 0.09, -0.88, -1.04, -1.04, -1.04, -1.04]}, "structures": {"about": "Cartesian positions in Å, both relaxed in r²SCAN. The doped one has the lowest site at the interface, and began from PET-MAD's relaxed structure. Atoms count from 1.", "cell": [[6.3657, 0.0, 0.0], [-3.1829, 5.5129, 0.0], [0.0, 0.0, 55.61]], "boundary_z": 32.42, "held_atoms": [1, 2, 9, 10, 17, 18, 25, 26, 33, 34, 35, 110, 111, 118, 119, 126, 127, 134, 135], "clean": ["Ga 3.108 5.467 8.100", "N 1.583 4.586 7.464", "Ga 3.172 5.505 13.302", "N 3.180 5.509 10.058", "Ga 1.582 4.587 10.696", "N 1.582 4.587 12.649", "N 3.173 5.506 15.248", "Ga 1.582 4.588 15.897", "Ga 4.766 2.748 8.144", "N 3.172 1.829 7.519", "Ga 4.765 2.750 13.305", "N 4.765 2.749 10.062", "Ga 3.165 1.825 10.714", "N 3.174 1.831 12.657", "N 4.765 2.750 15.250", "Ga 3.173 1.831 15.896", "Ga 0.058 5.467 8.100", "N -1.600 4.588 7.519", "Ga -0.007 5.505 13.302", "N -0.015 5.509 10.058", "Ga -1.600 4.597 10.714", "N -1.601 4.586 12.657", "N -0.009 5.506 15.248", "Ga -1.601 4.588 15.896", "Ga 1.583 2.825 8.100", "N -0.007 1.829 7.519", "Ga 1.582 2.752 13.302", "N 1.583 2.742 10.058", "Ga 0.000 1.825 10.714", "N -0.010 1.831 12.657", "N 1.582 2.750 15.248", "Ga -0.009 1.831 15.896", "H 3.190 1.838 6.500", "H -1.600 4.568 6.500", "H -0.024 1.838 6.500", "Ga 3.173 5.507 18.490", "N 1.582 4.588 17.842", "Ga 3.172 5.508 23.676", "N 3.173 5.508 20.436", "Ga 1.581 4.589 21.083", "N 1.581 4.589 23.029", "Ga 4.764 2.751 18.489", "N 3.173 1.832 17.842", "Ga 4.764 2.752 23.676", "N 4.764 2.751 20.435", "Ga 3.173 1.832 21.083", "N 3.172 1.833 23.029", "Ga -0.010 5.507 18.490", "N -1.601 4.588 17.842", "Ga -0.011 5.508 23.676", "N -0.010 5.508 20.436", "Ga -1.602 4.589 21.083", "N -1.602 4.589 23.029", "Ga 1.582 2.751 18.490", "N -0.010 1.832 17.842", "Ga 1.581 2.752 23.676", "N 1.581 2.751 20.436", "Ga -0.010 1.832 21.083", "N -0.011 1.833 23.029", "Ga 3.171 5.510 28.863", "N 3.172 5.509 25.622", "Ga 1.580 4.590 26.270", "N 1.580 4.591 28.215", "N 3.171 5.510 30.808", "Ga 1.579 4.591 31.453", "Ga 4.763 2.753 28.863", "N 4.763 2.752 25.622", "Ga 3.172 1.834 26.270", "N 3.171 1.834 28.215", "N 4.762 2.754 30.808", "Ga 3.171 1.835 31.453", "Ga -0.012 5.510 28.863", "N -0.011 5.509 25.622", "Ga -1.602 4.590 26.270", "N -1.603 4.591 28.215", "N -0.012 5.510 30.808", "Ga -1.604 4.591 31.453", "Ga 1.580 2.753 28.863", "N 1.580 2.752 25.622", "Ga -0.011 1.834 26.270", "N -0.012 1.834 28.215", "N 1.579 2.754 30.808", "Ga -0.012 1.835 31.453", "N 1.575 4.594 33.386", "Hf 1.569 0.922 34.443", "N 3.166 0.000 35.801", "Hf -0.018 1.839 37.149", "N 1.575 0.919 38.447", "N 3.166 1.838 33.386", "Hf -0.022 3.679 34.444", "N 1.575 2.757 35.801", "Hf -1.609 4.595 37.149", "N -0.016 3.675 38.447", "N -1.608 4.594 33.386", "Hf 4.752 0.922 34.443", "N 6.349 0.000 35.801", "Hf 3.165 1.839 37.149", "N 4.758 0.919 38.447", "N -0.016 1.838 33.386", "Hf 3.160 3.679 34.444", "N 4.758 2.757 35.801", "Hf 1.574 4.595 37.149", "N 3.166 3.676 38.447", "Hf 4.758 2.757 39.747", "N -0.017 1.838 41.056", "Hf 3.167 3.675 42.375", "N 4.759 2.757 43.712", "Hf 1.580 4.592 45.010", "N 3.164 3.678 46.249", "Hf 3.164 0.003 47.798", "N 1.572 4.597 49.110", "Hf 6.349 0.000 39.747", "N -1.608 4.595 41.056", "Hf 4.759 0.919 42.376", "N 6.350 0.000 43.712", "Hf 3.172 1.835 45.010", "N 4.755 0.921 46.249", "Hf 1.572 2.759 47.798", "N 3.163 1.841 49.110", "Hf 1.575 2.757 39.747", "N 3.166 1.838 41.056", "Hf -0.016 3.675 42.376", "N 1.576 2.757 43.712", "Hf -1.603 4.592 45.010", "N -0.019 3.678 46.249", "Hf 6.347 0.003 47.798", "N -1.611 4.597 49.110", "Hf 3.166 0.000 39.747", "N 1.575 4.595 41.056", "Hf 1.576 0.919 42.376", "N 3.167 0.000 43.712", "Hf -0.011 1.835 45.010", "N 1.572 0.921 46.249", "Hf 4.755 2.759 47.798", "N -0.019 1.841 49.110"], "doped": ["Ga 3.108 5.467 8.061", "N 1.583 4.586 7.425", "Ga 3.173 5.512 13.266", "N 3.181 5.512 10.019", "Ga 1.583 4.590 10.659", "N 1.583 4.594 12.612", "N 3.174 5.516 15.213", "Ga 1.583 4.598 15.862", "Ga 4.766 2.748 8.105", "N 3.172 1.829 7.480", "Ga 4.766 2.756 13.269", "N 4.766 2.752 10.023", "Ga 3.166 1.829 10.676", "N 3.175 1.838 12.620", "N 4.766 2.760 15.214", "Ga 3.174 1.841 15.861", "Ga 0.058 5.467 8.061", "N -1.600 4.588 7.480", "Ga -0.006 5.512 13.266", "N -0.015 5.512 10.019", "Ga -1.600 4.601 10.676", "N -1.600 4.593 12.620", "N -0.008 5.516 15.213", "Ga -1.600 4.598 15.861", "Ga 1.583 2.825 8.061", "N -0.007 1.829 7.480", "Ga 1.583 2.759 13.266", "N 1.583 2.745 10.020", "Ga 0.000 1.829 10.676", "N -0.009 1.838 12.620", "N 1.583 2.760 15.213", "Ga -0.008 1.841 15.861", "H 3.190 1.838 6.461", "H -1.600 4.568 6.461", "H -0.024 1.838 6.461", "Ga 3.175 5.519 18.456", "N 1.583 4.600 17.808", "Ga 3.174 5.522 23.646", "N 3.175 5.521 20.403", "Ga 1.583 4.603 21.051", "N 1.583 4.604 22.997", "Ga 4.766 2.763 18.456", "N 3.174 1.844 17.808", "Ga 4.766 2.766 23.645", "N 4.766 2.765 20.403", "Ga 3.174 1.846 21.051", "N 3.174 1.847 22.997", "Ga -0.008 5.519 18.456", "N -1.600 4.600 17.808", "Ga -0.008 5.523 23.646", "N -0.008 5.521 20.403", "Ga -1.600 4.603 21.051", "N -1.600 4.604 22.997", "Ga 1.583 2.763 18.456", "N -0.008 1.844 17.808", "Ga 1.583 2.766 23.646", "N 1.583 2.765 20.403", "Ga -0.008 1.846 21.051", "N -0.008 1.847 22.997", "Ga 3.173 5.523 28.842", "N 3.174 5.523 25.593", "Ga 1.583 4.604 26.245", "N 1.582 4.604 28.191", "N 3.207 5.542 30.778", "Zn 1.581 4.604 31.385", "Ga 4.765 2.766 28.819", "N 4.766 2.766 25.590", "Ga 3.174 1.848 26.239", "N 3.175 1.848 28.185", "N 4.764 2.765 30.796", "Ga 3.158 1.839 31.360", "Ga -0.010 5.522 28.842", "N -0.009 5.523 25.593", "Ga -1.600 4.604 26.239", "N -1.601 4.602 28.185", "N -0.045 5.542 30.778", "Ga -1.602 4.620 31.361", "Ga 1.582 2.766 28.842", "N 1.583 2.767 25.593", "Ga -0.009 1.848 26.239", "N -0.011 1.848 28.185", "N 1.581 2.726 30.778", "Ga 0.004 1.838 31.360", "N 1.576 4.602 33.468", "Hf 1.575 0.928 34.384", "N 3.163 0.010 35.816", "Hf -0.018 1.845 37.158", "N 1.575 0.926 38.431", "N 3.167 1.844 33.393", "Hf -0.013 3.687 34.380", "N 1.578 2.755 35.816", "Hf -1.610 4.603 37.159", "N -0.017 3.682 38.432", "N -1.606 4.603 33.393", "Hf 4.758 0.924 34.380", "N 6.359 0.009 35.816", "Hf 3.164 1.846 37.159", "N 4.758 0.926 38.432", "N -0.013 1.844 33.393", "Hf 3.163 3.687 34.381", "N 4.761 2.762 35.820", "Hf 1.573 4.602 37.160", "N 3.167 3.682 38.431", "Hf 4.760 2.762 39.735", "N -0.014 1.842 41.060", "Hf 3.169 3.679 42.375", "N 4.760 2.760 43.708", "Hf 1.581 4.595 45.007", "N 3.167 3.679 46.246", "Hf 3.164 0.003 47.798", "N 1.572 4.597 49.110", "Hf 6.351 0.005 39.737", "N -1.605 4.598 41.059", "Hf 4.760 0.922 42.374", "N 6.351 0.004 43.709", "Hf 3.172 1.839 45.007", "N 4.758 0.923 46.246", "Hf 1.572 2.759 47.798", "N 3.163 1.841 49.110", "Hf 1.577 2.762 39.737", "N 3.170 1.842 41.059", "Hf -0.013 3.679 42.374", "N 1.576 2.759 43.709", "Hf -1.603 4.595 45.007", "N -0.016 3.679 46.246", "Hf 6.347 0.003 47.798", "N -1.611 4.597 49.110", "Hf 3.169 0.005 39.737", "N 1.578 4.598 41.060", "Hf 1.578 0.922 42.375", "N 3.168 0.004 43.709", "Hf -0.011 1.839 45.007", "N 1.575 0.923 46.246", "Hf 4.755 2.759 47.798", "N -0.019 1.841 49.110"]}, "notes_on_the_results": {"warnings": ["At the interface r²SCAN puts Zn 0.37 eV lower in place of Hf, so the main values aren't those of its lowest site.", "The clean cell has a built-in field, so its band edges are followed to the boundary, and in r²SCAN its barriers change by 0.03 eV for each Å by which that is placed differently.", "In r²SCAN a site about halfway to the interior of GaN differs from the like site there by −0.31 eV, so that reference depends on its depth or its neighbours.", "In r²SCAN the segregation energy from GaN changes by +0.70 eV at the lower density, so the main value isn't a lone dopant's."]}, "run_times": ["r²SCAN relaxation in our DFT code, 15 runs (135 atoms): 339 to 1,099 s each on 16 vCPUs (AMD EPYC).", "search of the dopant's sites with the learned potential PET-MAD (135 atoms): 161 s on 16 vCPUs (AMD EPYC).", "r²SCAN single point in our DFT code, 21 runs (2 to 135 atoms): 6 to 1,138 s each on 16 vCPUs (AMD EPYC).", "HSE06 single point in our DFT code, 5 runs (135 atoms): 612 to 1,433 s each on 60 vCPUs (AMD EPYC, Intel Xeon).", "HSE06 single point in our DFT code, 5 runs (135 atoms): 489 to 885 s each on 32 vCPUs (AMD EPYC).", "HSE06 single point in our DFT code (4 atoms): 12 s on 16 vCPUs (AMD EPYC).", "HSE06 single point in our DFT code (2 atoms): 31 s on 16 vCPUs (AMD EPYC).", "r²SCAN relaxation in our DFT code, 3 runs (540 atoms): 317 to 1,546 s each on 60 vCPUs (AMD EPYC, Intel Xeon).", "r²SCAN single point in our DFT code, 3 runs (540 atoms): 342 to 1,475 s each on 60 vCPUs (AMD EPYC, Intel Xeon).", "r²SCAN band edges of a bulk crystal in our DFT code, 2 runs (4 atoms): 7 to 9 s each on 16 vCPUs (AMD EPYC).", "HSE06 band edges of a bulk crystal in our DFT code (4 atoms): 11 s on 16 vCPUs (AMD EPYC)."]}